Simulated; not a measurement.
{"step": "cyclo[CH2CH2CH2CH2CH2CH2CHCH]* → cyclo[CH2CH2CH2CHCH2CH2CHCH]* + H*", "face": "η₂-CuAl(001)", "about": "Part of a network of reactions for the thermal atomic layer deposition of CuAl on itself. The slab was cut from the crystal at rev-vdW-DF2's lattice (a = 12.064, b = 4.085, c = 6.914 Å), and is 11.3 Å thick, with its lowest 70% of atoms held and Al and Cu outermost. That cell is monoclinic, with β = 124.9°. In rev-vdW-DF2 it had the lowest surface energy of 43 endings of 6 low-index faces that aren't polar, each in its smallest cell, at chemical potentials midway between those of the film's equilibria with its two neighbouring solids. In rev-vdW-DF2's tests of this slab with Cl, CO and an adatom, a finer k-mesh than the energies' moved an energy of adsorption by up to 0.02 eV (1.6%), a wider cell (where the site was the same) by 0.01 eV (1.1%), and more held layers by 0.05 eV (3.6%), where the percentages are of those energies' mean size. The film is taken to be this form of the crystal, though it may grow in another, or be amorphous.", "method": "Plane-wave PAW DFT in our DFT code. rev-vdW-DF2 made the structures and vibrations, from starts that learned potentials proposed, and r²SCAN+rVV10, optB88-vdW and RPBE are single points on those structures. optB88-vdW is close kin to rev-vdW-DF2, so their agreement shows little, and RPBE has no dispersion, so it binds large fragments too weakly. A star marks what is adsorbed. Each fragment is alone in its cell on a clean face, where a film that grows is crowded and rough. Energies are electronic, with no zero-point energy unless they say so. The slab is Al60Cu55, with its lowest 80 atoms held, in a cell of 1.23 nm² by 30 Å, with a dipole correction. Its k-mesh is 2×2 shifted for structures and 3×3 shifted for energies, which are extrapolated from a Gaussian smearing of 0.2 eV. Each energy had a search for lower electronic states. rev-vdW-DF2's also tested for a magnet, and the other methods have spin only where it found one. Wavenumbers are with the slab held still, so by the reduced mass the stretch of a bond to one of its atoms is too low, by up to about half where that atom is much the lighter. Reactants and products are each at their lowest found, and apart, from runs that aren't among those timed here. Free molecules and solids were relaxed in rev-vdW-DF2 too, in cells and meshes of their own, and each method has one cutoff for them and the slab. Atoms count as bonded within 1.22 times the sum of their covalent radii plus 0.1 Å, and hollows of different stacking aren't told apart.", "search": "The learned potential PET-MAD began 54 scans and 120 guesses with the bonds half made, and refined the lowest, which it also tried at 72 other places. Another learned potential climbed from 32 copies of the lowest tops. DFT tried 4 of the lowest paths, and a lower one may exist. Moves between sites and conformers are taken to be faster than the step. One calculator jumped between all these structures, which is the likely cause of any warning on its trajectory's energy. This is a second and harder search, whose top is given in place of the first one's.", "known_errors": ["Against 15 barriers of small molecules on Ru, Rh, Ir and NiAl, derived from measurements (three are those of functionals that match molecular beams, one of them RPBE), the mean absolute error was 0.41 eV (46% of the mean size) in rev-vdW-DF2, 0.50 (55%) in r²SCAN+rVV10, 0.35 (39%) in optB88-vdW and 0.16 (18%) in RPBE. On average rev-vdW-DF2 put the 7 from the gas 0.56 eV (77%) too low, the 5 splittings on the surface 0.29 eV (31%) too low and the 3 recombinations 0.28 eV (22%) too high. In rev-vdW-DF2, 29 differences between them of over 0.2 eV (0.87 on average) were 58% off, and 86% had the right sign. So rev-vdW-DF2 missed our pass mark (0.2 eV and 25%, with differences under 50% off and 85% right in sign). RPBE met it. Trends between faces are barely tested. No measured case had a halogen, a precursor or a large ligand, or was on Mo or a silicide.", "A random 162 steps were searched again on PET-MAD alone, about three times as hard and from another seed. In rev-vdW-DF2 its top was over 0.1 eV lower (about 14% of a typical barrier) in 24, and that much higher in 11. Only 10 of the lower ones were converged saddles that lead to the products, and those were at most 0.5 eV lower.", "As a test of the program alone, VASP made r²SCAN+rVV10 single points on the same structures for 1099 steps of smaller fragments without spin. Its barriers differed from our DFT code's by a mean 0.004 eV (0.6% of their mean size), and by at most 0.03."], "outcome": "The top is a saddle that was converged on DFT's forces, with a negative curvature along its mode. DFT relaxations from its two sides gave the structures before and after it. Those could stop at 0.05 eV/Å, so either may be a shelf and no true minimum.", "top_above_the_reactants_eV": {"rev-vdW-DF2": 2.07, "r²SCAN+rVV10": 2.11, "optB88-vdW": 2.11, "RPBE": 2.38, "range": "0.31 eV, 14% of their mean size (0.04 eV without RPBE)"}, "top_above_the_free_molecule_eV": {"rev-vdW-DF2": 0.68, "r²SCAN+rVV10": 0.76, "optB88-vdW": 0.58, "RPBE": 2.1, "range": "1.52 eV, 148% of their mean size (0.18 eV without RPBE)", "signs": "agree"}, "reaction_energy_eV": {"rev-vdW-DF2": 0.46, "r²SCAN+rVV10": 0.55, "optB88-vdW": 0.36, "RPBE": 0.85, "range": "0.49 eV, 88% of their mean size (0.19 eV without RPBE)", "signs": "agree"}, "rates": {"about": "By transition-state theory, at kT/h over the highest in free energy of the top and the two sides, with no tunnelling, diffusion or count of equivalent paths. Where two fragments meet, a constant is per site, and is to be multiplied by both coverages. The adsorbate's atoms vibrate harmonically on a rigid slab, with imaginary modes and those under 50 cm⁻¹ raised to that, which understates the entropy of what is loosely bound.", "°C": [200, 300, 400], "forward": {"rev-vdW-DF2_zero_point_change_to_the_top_eV": -0.19, "rev-vdW-DF2_prefactor_over_the_top_at_300_°C_per_s": "2.9e+12", "log10_rate_constant_per_s": {"rev-vdW-DF2": [-7.6, -4.0, -1.5], "r²SCAN+rVV10": [-8.1, -4.4, -1.9], "optB88-vdW": [-8.0, -4.4, -1.8], "RPBE": [-11.0, -6.8, -3.9], "range": [3.4, 2.8, 2.4], "range_without_RPBE": [0.5, 0.4, 0.4]}}, "backward": {"rev-vdW-DF2_zero_point_change_to_the_top_eV": -0.03, "rev-vdW-DF2_prefactor_over_the_top_at_300_°C_per_s": "2.4e+13", "log10_rate_constant_per_s": {"rev-vdW-DF2": [-3.5, -0.5, 1.6], "r²SCAN+rVV10": [-3.0, -0.1, 1.9], "optB88-vdW": [-5.0, -1.7, 0.5], "RPBE": [-2.8, 0.1, 2.1], "range": [2.2, 1.8, 1.6], "range_without_RPBE": [2.0, 1.6, 1.4]}}, "from_the_gas": {"about": "Of an ideal gas that is trapped at every collision, and then either leaves or takes this step, on 15 sites a nm².", "collisions_per_site_and_s_at_10_Pa": [7700.0, 7000.0, 6400.0], "log10_chance_per_collision": {"rev-vdW-DF2": [-11.3, -10.3, -9.5], "r²SCAN+rVV10": [-12.1, -10.9, -10.1], "optB88-vdW": [-10.1, -9.3, -8.7], "RPBE": [-26.3, -22.7, -20.0], "range": [16.2, 13.4, 11.3], "range_without_RPBE": [2.0, 1.6, 1.4]}}}, "in_rev-vdW-DF2": {"apart": {"cyclo[CH2CH2CH2CH2CH2CH2CHCH]*": "C to 1 Al (×2)", "cyclo[CH2CH2CH2CHCH2CH2CHCH]*": "C to 1 Al (×3)", "H*": "H to 1 Al"}, "along_the_path": {"before": {"eV_against_the_top_on_the_structures_mesh": -1.48, "parting_C11–H13_Å": 1.11, "bonded": "C to 1 Al (×2)"}, "top": {"eV_against_the_top_on_the_structures_mesh": 0.0, "parting_C11–H13_Å": 1.73, "bonded": "C to 1 Al (×3); H to 1 Al and 1 Cu"}, "after": {"eV_against_the_top_on_the_structures_mesh": -0.93, "parting_C11–H13_Å": 2.94, "bonded": "C to 1 Al (×3); H to 2 Al and 1 Cu"}}, "at_the_top": {"bonds_to_the_slab_Å": {"C1–Al(s)": [2.05], "C3–Al(s)": [2.05], "C11–Al(s)": [2.22], "H13–Al(s)": [1.74], "H13–Cu(s)": [1.77]}, "own_bonds_Å": {"C1–C3": 1.55, "C3–C5": 1.54, "C5–C8": 1.54, "C8–C11": 1.52, "C11–C14": 1.54, "C14–C17": 1.53, "C1–C20": 1.56, "C17–C20": 1.54}, "bader_charge_e": -1.87, "bader_charges_e": {"C1": -0.58, "C3": -0.57, "C5": 0.06, "C8": 0.04, "C11": -0.39, "C14": 0.05, "C17": 0.06, "C20": 0.04}, "work_function_eV": {"clean": 4.09, "with_it": 3.96}, "d_band_centre_of_the_bonded_atoms_when_clean_eV": -3.45, "largest_move_of_a_slab_atom_Å": 0.52, "wavenumbers_cm-1": "1003i 59 88 105 146 175 202 212 275 303 334 345 354 440 491 584 641 667 711 762 775 800 825 851 908 945 977 983 1011 1052 1062 1087 1110 1125 1157 1178 1205 1224 1241 1263 1267 1280 1322 1329 1338 1341 1351 1405 1412 1423 1425 1431 1462 2798 2816 2845 2847 2870 2874 2895 2896 2901 2904 2929 2933 2984", "structure_Å": "C1 0.00 0.00 2.15; H2 -0.65 0.89 2.20; C3 1.45 0.55 2.10; H4 1.36 1.65 2.29; C5 2.49 0.08 3.13; H6 3.31 0.83 3.12; H7 2.06 0.14 4.14; C8 3.17 -1.28 2.92; H9 4.04 -1.13 2.25; H10 3.61 -1.59 3.89; C11 2.36 -2.45 2.38; H12 3.04 -3.33 2.27; H13 1.18 -2.32 1.12; C14 1.20 -2.96 3.26; H15 0.52 -3.59 2.66; H16 1.64 -3.65 4.01; C17 0.40 -1.92 4.05; H18 -0.27 -2.48 4.71; H19 1.09 -1.40 4.73; C20 -0.49 -0.89 3.33; H21 -0.84 -0.21 4.13; H22 -1.40 -1.42 3.00; Al(s) -0.75 -0.64 0.35; Al(s) 2.25 0.78 0.23; Al(s) 2.58 -2.72 0.19; Cu(s) 0.10 -2.99 -0.11"}}, "notes": ["No barrier was sought between the gas and its adsorbed state."], "run_times": ["a search for a fragment's poses with the learned potential PET-MAD (137 atoms): 4,697 s on 16 vCPUs (AMD EPYC 9755).", "a search for a step's saddles with the learned potential PET-MAD (137 atoms): 2,321 s on 16 vCPUs (AMD EPYC).", "rev-vdW-DF2 search for a saddle and its ends in our DFT code, with the learned potential PET-MAD choosing the steps, 2 runs (137 atoms): 703 to 1,866 s each on 16 vCPUs (AMD EPYC, Intel Xeon).", "rev-vdW-DF2 relaxation of a slab in our DFT code (115 atoms): 109 s on 16 vCPUs (Intel Xeon).", "rev-vdW-DF2 single point on a slab in our DFT code, with a search for lower electronic states, 3 runs (115 to 137 atoms): 36 to 692 s each on 16 vCPUs (AMD EPYC, Intel Xeon).", "r²SCAN+rVV10 single point on a slab in our DFT code, with a search for lower electronic states, 2 runs (115 to 137 atoms): 228 to 232 s each on 16 vCPUs (AMD EPYC).", "optB88-vdW single point on a slab in our DFT code, with a search for lower electronic states, 2 runs (115 to 137 atoms): 68 to 135 s each on 16 vCPUs (AMD EPYC, Intel Xeon).", "RPBE single point on a slab in our DFT code, with a search for lower electronic states, 2 runs (115 to 137 atoms): 55 to 85 s each on 16 vCPUs (AMD EPYC).", "searches for saddles and their ends with a learned potential, and not DFT (137 atoms): 13 s on one shared H100.", "rev-vdW-DF2 force constants of an adsorbate by finite differences in our DFT code, 4 runs (137 atoms): 697 to 843 s each on 16 vCPUs (AMD EPYC)."]}